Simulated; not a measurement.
{"formula": "C8H2Cl5N", "space_group": "P2_1/m", "property": "band gap", "method": {"name": "HSE06, without phonons or spin–orbit coupling, but for the values that name the coupling", "program": "dft", "known_error": ""}, "notes": ["Coordinates of k are in the reciprocal axes of the conventional cell."], "structure": {"cell": {"a": 7.804, "b": 6.886, "c": 9.377, "beta": 98.2}, "sites": [["C", "2e", 0.0323, 0.25, 0.006], ["C", "2e", 0.0757, 0.25, 0.155], ["C", "2e", 0.6631, 0.25, 0.295], ["C", "2e", 0.7235, 0.25, 0.0246], ["C", "2e", 0.7683, 0.25, 0.1721], ["C", "2e", 0.8583, 0.25, 0.9412], ["C", "2e", 0.9358, 0.25, 0.3901], ["C", "2e", 0.9405, 0.25, 0.2353], ["H", "2e", 0.2097, 0.25, 0.2046], ["H", "2e", 0.5901, 0.25, 0.9731], ["N", "2e", 0.784, 0.25, 0.4277], ["Cl", "2e", 0.121, 0.25, 0.51], ["Cl", "2e", 0.1963, 0.25, 0.9013], ["Cl", "2e", 0.8109, 0.25, 0.7565], ["Cl", "4f", 0.4724, 0.539, 0.7088]], "relaxed_in": "r²SCAN+rVV10", "starting_structure": "a measured one from the Crystallography Open Database"}, "values": {"band_gap_eV": 3.46, "gap_type": "indirect", "valence_top_at": "Γ", "conduction_bottom_at": "zone-boundary point k = (0.5, 0, 0)", "least_direct_gap_eV": 3.52, "least_direct_gap_at": "zone-boundary point k = (0.5, 0, 0)", "band_gap_with_spin_orbit_eV": 3.46}, "ground_state": {"method": "r²SCAN+rVV10", "program": "dft", "energy_above_hull_meV_per_atom": 194, "band_gap_eV": 2.7, "magnetic_order": "none"}, "notes_on_the_results": {"notes": ["Spin–orbit coupling doesn't change the gap in r²SCAN on this structure, and so is taken not to change HSE06's.", "The remaining notes are on the crystal's structure and ground state.", "Its volume ends 6% smaller than in the measured structure from which it began. The calculation leaves out thermal and zero-point expansion."]}, "run_times": {"this_property": ["HSE06 single point with band energies (32 atoms, 24 k-points, bands at 4 k-points): 18 s on 32 vCPUs (AMD EPYC).", "r²SCAN single point (32 atoms, 24 k-points): 10 s on 4 vCPUs (AMD EPYC).", "r²SCAN single point (32 atoms, 80 k-points): 10 s on 16 vCPUs (AMD EPYC).", "r²SCAN single point with band energies, 2 runs (32 atoms, 24 k-points): 10 s (bands at 22 k-points) and 18 s (bands at 70 k-points) on 16 vCPUs.", "r²SCAN+SOC single point with band energies (32 atoms, 24 k-points, with a search for the band edges over many further k-points): 20 s on 16 vCPUs (AMD EPYC).", "Together these used 26 vCPU-minutes.", "Of these, the runs added for a study of the band edges with spin–orbit coupling (methods run: r²SCAN, r²SCAN+SOC) used 16 vCPU-minutes.", "A calculation may also rest on runs that weren't added for it."]}}